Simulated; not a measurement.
{"formula": "CaFe3O5", "space_group": "Cmcm", "property": "magnetocrystalline anisotropy and orbital moments", "method": {"name": "r²SCAN with spin–orbit coupling, by second variation with a local stand-in for r²SCAN's exchange–correlation kernel in the spins' response", "program": "dft", "known_error": "On insulators with first-row d³ or high-spin d⁵ ions in our tests, it missed the measured anisotropy by up to 0.35 meV per magnetic atom."}, "notes": ["Orbital moments are means over a site's atoms, within atomic spheres, in second variation, and positive where parallel to the atom's spin.", "The finest k-mesh has 320 points, with 209 empty bands and a smearing of 0.05 eV.", "The anisotropy is for 0 K, and includes the dipolar energy. We haven't tested the orbital moments against measurements.", "The remaining notes are on the crystal's structure and ground state.", "In our tests on oxides, the gap in r²SCAN with a U missed measured ones by 0.5 eV on average, and was about as often too wide as too narrow.", "r²SCAN+U can choose the wrong magnetic order, or give one to a crystal that really has none."], "caution": "The crystal's structure or ground state is in some doubt; see the notes after the results.", "structure": {"cell": {"a": 3.032, "b": 10.109, "c": 12.584}, "sites": [["Ca", "4c", 0, 0.4785, 0.25], ["Fe", "4a", 0, 0, 0], ["Fe", "8f", 0, 0.2669, 0.6101], ["O", "4c", 0, 0.8074, 0.25], ["O", "8f", 0, 0.0969, 0.1357], ["O", "8f", 0, 0.3485, 0.0528]], "relaxed_in": "r²SCAN+U (U = 2.5 eV on Fe)", "starting_structure": "a measured one from the Crystallography Open Database"}, "values": {"anisotropy_constant_MJ_per_m3": 0.24, "anisotropy_energy_meV_per_magnetic_atom": 0.048, "easy_axis": "c", "hard_axis": "[1 −0.04 0]", "direction_is_clear_of_the_known_error": false, "orbital_moments_μB": {"spins along c": {"Fe1": 0.04, "Fe2": 0.022}, "spins along [0.47 1 0]": {"Fe1": 0.038, "Fe2": 0.019}}}, "ground_state": {"method": "r²SCAN+U", "program": "dft", "energy_above_hull_meV_per_atom": 0, "magnetic_order": "antiferromagnetic"}, "notes_on_the_results": {"notes": ["In the calculated order, spins are opposed in all of the Fe1–Fe1 pairs at 3.03 Å and in all of the Fe2–Fe2 pairs at 3.03 Å. An element's sites are numbered as they come in the structure. The real crystal's pattern can be another.", "Spin–orbit coupling is added to the collinear state by second variation. In r²SCAN the spin moments within atomic spheres are Fe1 ±3.45, Fe2 ±3.71, O2 ±0.07, O3 ±0.05 μB. This calculation leaves out the U, so its moments and gap differ from the ground state's. Without spin–orbit coupling, and on a rough k-mesh, the gap is about 0.3 eV.", "The easiest direction comes out as c. Spins along [0.47 1 0] cost 0.048 meV per magnetic atom more, and along [1 −0.04 0], the hardest, 0.323. The barrier between the first two is K = 0.239 MJ/m³. K is less than semilocal functionals usually miss by in an insulator, so which direction is easier isn't settled. The order has less symmetry than the crystal, and this is for the domain whose spins are reversed by the shortest step along [1 −1 0] and kept by that along [110].", "In meV per magnetic atom, the energy along [0.47 1 0] less that along c is made of +0.089 from spin–orbit coupling in second variation and −0.041 from the dipolar fields of every atom's moment, an anion's too (without a sample's shape). Half the change in each element's spin–orbit energy is Ca +0.001, Fe +0.105, O −0.016. That splits what two elements cause together equally between them, and would add up to the first part if second order were exact.", "The remaining notes are on the crystal's structure and ground state.", "The lowest calculated mixture of competing phases rests on the fitted energy of Fe, with which that metal's compounds are usually off by 0.1 eV for each of its atoms, and seldom by over 0.3. Alloys and other metal-rich compounds of Fe are left out in r²SCAN+U, and one of them might lower the mixture.", "In its magnetic order, a distortion shifts atoms by up to 0.01 Å, which is averaged out in the structure that is given."]}, "run_times": {"this_property": ["r²SCAN single point with force-theorem magnetic anisotropy, 3 runs (36 atoms, spin-polarised): from 66 s (24 k-points) to 7.2 min (40 k-points, 320-point k-mesh for the non-self-consistent bands) on 16 vCPUs (AMD EPYC), summing to 9.5 min.", "pymatgen, Ewald sums of magnetic dipoles: 1 s on 4 vCPUs (AMD EPYC).", "Together these used 2.5 vCPU-hours."]}}